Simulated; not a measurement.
{"formula": "CsMn4S8", "space_group": "R-3m", "property": "orbital make-up of the electronic states", "method": {"name": "r²SCAN+rVV10, with Löwdin's projections of the states", "program": "our DFT code", "known_error": "In our tests on 61 crystals, our DFT code and VASP agreed within 0.05 eV on a centre and 1 point on a share nine times in ten, but another choice of orbitals often changes a share by 10 to 60% of itself, and typically moves a centre by 0.1 eV, or by 0.3 for an early metal's d and 0.7 for a metal's p."}, "notes": ["Our DFT code projects the states on free atoms' orbitals, made orthogonal by Löwdin's method, and our own script averages over energy, so counts and shares are approximate.", "A shell's centre is the mean energy of the middle 80% of its filled states, over all its element's atoms, and its marks are the means around their 10% and 90% points. Its count includes its share of the bonds, so a formally empty shell has one too.", "Energies are from the Fermi level, and states are counted down to −12 eV, or −17 for Cs 5p and S 3p. A shell may have gaps between its marks, so its centre is a mean and needn't be a level. Weight in a distant band can pull a mark far out, and the centre too.", "Densities of states are of both spins, and are converged to about 5%, except beside narrow peaks and in dips. Those at the Fermi level are averaged over about 0.1 eV, so beside a steep edge they take in its tail.", "The empty d shell of Cs isn't projected on, though those of Ca, Sr and Ba are. So the other atoms' figures take in part of that weight, and can read up to about a fifth higher than they would beside one of those three.", "The rest of the states lies in shells that aren't named, such as most elements' outer s, or in no orbital, as between the atoms. Most metals' empty p shells aren't projected on, so their neighbours' counts and shares take in part of that weight.", "These states are calculated without spin–orbit coupling, which would split Cs 5p.", "The remaining notes are on the crystal's structure and ground state.", "Without a U, r²SCAN+rVV10 can turn an insulating sulfide or selenide with moments into a metal, as r²SCAN did GaV₄S₈ in our tests, though most such metals had no gap in HSE06 either.", "r²SCAN+rVV10 can give a metal moments that are too large, or that the real one lacks, and can choose the wrong order."], "caution": "The crystal's structure or ground state is in some doubt; see the notes after the results.", "structure": {"cell": {"a": 6.755, "c": 25.547}, "sites": [["Cs", "3a", 0, 0, 0], ["Mn", "3b", 0, 0, 0.5], ["Mn", "9d", 0.5, 0, 0.5], ["S", "6c", 0, 0, 0.218], ["S", "18h", 0.1694, 0.8306, 0.5514]], "relaxed_in": "r²SCAN+rVV10", "starting_structure": "a calculated one from the Alexandria database"}, "values": {"filled_shells": {"Cs 5p": {"electrons_per_atom": 6.0, "centre_eV": -8.91, "lower_mark_eV": -9.0, "upper_mark_eV": -8.8}, "Mn 3d": {"electrons_per_atom": 5.3, "centre_eV": -3.94, "lower_mark_eV": -5.5, "upper_mark_eV": -2.2}, "S 3p": {"electrons_per_atom": 4.7, "centre_eV": -3.66, "lower_mark_eV": -5.8, "upper_mark_eV": -1.6}}, "states_at_the_fermi_level_per_eV_per_atom": 0.29, "mean_states_per_eV_per_atom_in_ranges_from_the_fermi_level": {"−1.5 to 0 eV": 0.18, "−0.3 to 0 eV": 0.23, "0 to 0.3 eV": 0.39, "0 to 1.5 eV": 0.8}, "shares_at_the_fermi_level_percent": {"Mn 3d": 56, "S 3p": 38, "the rest": 6}, "states_at_the_fermi_level_per_eV_per_atom_of_its_element": {"Mn 3d": 0.52, "S 3p": 0.18}}, "ground_state": {"method": "r²SCAN+rVV10", "program": "our DFT code", "energy_above_hull_meV_per_atom": 0, "magnetic_order": "ferrimagnetic", "kind_of_order_is_decided_in_this_method": false}, "notes_on_the_results": {"notes": ["Within 1.5 eV of the Fermi level the density of states, per eV and atom and averaged over about 0.1 eV, is highest (1.47) at +1.15 eV. It stays above half of that from +0.98 to +1.43 eV. Within 1.5 eV of the Fermi level it is lowest (0.015) at −0.50 eV.", "The remaining notes are on the crystal's structure and ground state.", "The magnetic order is undecided, since the lowest states are too close to rank with confidence."]}, "run_times": {"this_property": ["Our DFT code, r²SCAN+rVV10 single point with density of states (13 atoms, 6×6×6 k-mesh, 12×12×12 k-mesh for the density of states, spin-polarised): 96 s on 16 vCPUs (Intel Xeon)."]}}